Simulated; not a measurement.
{"fragment": "Al(iPr-amd)Cl2", "formula": "AlC8H17N2Cl2", "abbreviations": {"iPr-amd": "N,N'-diisopropylacetamidinate, C8H17N2"}, "face": "θ-CuAl₂(101)", "about": "Part of a network of reactions for the thermal atomic layer deposition of CuAl2 on itself. The slab was cut from the crystal at rev-vdW-DF2's lattice (a = 6.044, c = 4.870 Å), and is 6.3 Å thick, with its lowest 42% of atoms held and Al and Cu outermost. In rev-vdW-DF2 its surface energy is 20% above that of the lowest face that was tried, (001), at chemical potentials midway between those of the film's equilibria with its two neighbouring solids. In rev-vdW-DF2's tests of this slab with Cl, CO and an adatom, a finer k-mesh than the energies' moved an energy of adsorption by up to 0.03 eV (2.5%), a wider cell (where the site was the same) by 0.01 eV (1.1%), and more held layers by 0.11 eV (10.4%), where the percentages are of those energies' mean size. By rev-vdW-DF2's static energies this ending would take up more Al even at the film's Al-poor limit, so a lone fragment here binds to a face that would probably be partly covered. The film is taken to be this form of the crystal, though it may grow in another, or be amorphous.", "method": "Plane-wave PAW DFT. rev-vdW-DF2 made the structures and vibrations, from starts that learned potentials proposed, and r²SCAN+rVV10, optB88-vdW and RPBE are single points on those structures. optB88-vdW is close kin to rev-vdW-DF2, so their agreement shows little, and RPBE has no dispersion, so it binds large fragments too weakly. A star marks what is adsorbed. Each fragment is alone in its cell on a clean face, where a film that grows is crowded and rough. Energies are electronic, with no zero-point energy unless they say so. The slab is Al64Cu32, with its lowest 40 atoms held, in a cell of 1.88 nm² by 25 Å, with a dipole correction. Its k-mesh is 2×2 shifted for structures and 2×2 shifted for energies, which are extrapolated from a Gaussian smearing of 0.2 eV. Each energy had a search for lower electronic states. rev-vdW-DF2's also tested for a magnet, and the other methods have spin only where it found one. Free molecules and solids were relaxed in rev-vdW-DF2 too, in cells and meshes of their own, and each method has one cutoff for them and the slab. Atoms count as bonded within 1.22 times the sum of their covalent radii plus 0.1 Å, and hollows of different stacking aren't told apart. Wavenumbers are with the slab held still, so by the reduced mass the stretch of a bond to one of its atoms is too low, by up to about half where that atom is much the lighter.", "search": "The learned potential PET-MAD relaxed 112 starts, which were made by docking it at random sites. It then tried 96 changes to the lowest. Another learned potential relaxed 144 more starts. DFT relaxed 4 of the proposed structures.", "known_errors": ["Against 9 binding energies of H, O and small molecules on Ru, Rh and Ir, derived from measurements, the mean absolute error was 0.33 eV (29% of the mean size) in rev-vdW-DF2, 0.49 (43%) in r²SCAN+rVV10, 0.33 (29%) in optB88-vdW and 0.29 (25%) in RPBE. In rev-vdW-DF2, all of them were too strong. RPBE's error is mostly that of NH₃ and two alkanes, which it binds too weakly or not at all. In rev-vdW-DF2, 7 differences between them of over 0.2 eV (0.61 on average) were 25% off, and 100% had the right sign. So rev-vdW-DF2 missed our pass mark (0.2 eV and 25%, with differences under 50% off and 85% right in sign). Trends between faces are barely tested. No measured case had a halogen, a precursor or a large ligand, or was on Mo or a compound.", "In all 26 whole reactions that were checked against tabulated enthalpies (of metal halides, carbonyls and RuO₄), all four methods put the way from the gaseous precursor to the film too far uphill, by a mean 1.6 to 1.9 eV a molecule (47% to 57% of the mean size). Their spread doesn't show this error, and how it's shared among the steps is unknown.", "A random 75 early fragments were searched again, about three times as hard and from another seed. In rev-vdW-DF2 that found a state over 0.1 eV lower (3% of a mean formation energy) in 6 of them, by at most 0.8 eV. The larger ones among them had had about 50 to 65 starts on PET-MAD, where later ones have 112."], "first_starts_that_became_something_else_on_PET-MAD": {"Al(iPr-amd)Cl* + Cl*": 38, "Al(iPr-amd)* + 2 Cl*": 1}, "adsorption_energy_eV": {"reaction": "Al(iPr-amd)Cl2(g) → Al(iPr-amd)Cl2*", "rev-vdW-DF2": -1.13, "r²SCAN+rVV10": -1.35, "optB88-vdW": -1.24, "RPBE": 0.77, "range": "2.12 eV, 189% of their mean size (0.22 eV without RPBE)", "signs": "differ, but only by RPBE's"}, "formation_energy_eV": {"reaction": "Al(solid) + 8 CH4(g) + 2 NH3(g) + 2 HCl(g) → Al(iPr-amd)Cl2* + 11.5 H2(g)", "rev-vdW-DF2": 1.89, "r²SCAN+rVV10": 2.41, "optB88-vdW": 1.4, "RPBE": 5.72, "range": "4.32 eV, 151% of their mean size (1.01 eV without RPBE)", "signs": "agree"}, "desorption": {"about": "Whole, by detailed balance with an ideal gas, assuming that every collision sticks with no barrier, on 15 sites a nm². It may react sooner. The adsorbate's atoms vibrate harmonically on a rigid slab, with imaginary modes and those under 50 cm⁻¹ raised to that, which understates the entropy of what is loosely bound.", "°C": [200, 300, 400], "rev-vdW-DF2_zero_point_change_on_adsorbing_eV": 0.01, "free_energy_of_adsorption_at_10_Pa_eV": {"rev-vdW-DF2": [0.43, 0.75, 1.06], "r²SCAN+rVV10": [0.21, 0.52, 0.84], "optB88-vdW": [0.32, 0.63, 0.95]}, "log10_rate_constant_per_s": {"rev-vdW-DF2": [8.3, 10.2, 11.6], "r²SCAN+rVV10": [5.9, 8.3, 9.9], "optB88-vdW": [7.1, 9.2, 10.7], "range": [2.4, 1.9, 1.7]}, "unbound_at_this_structure_or_too_weakly_bound_for_a_rate_in": ["RPBE"]}, "in_rev-vdW-DF2": {"bonded": "Al to 1 Al and 1 Cu; N to 1 Al; Cl to 1 Al", "bonds_to_the_slab_Å": {"Al1–Cu(s)": [2.4], "Al1–Al(s)": [2.97], "N18–Al(s)": [2.04], "Cl30–Al(s)": [2.27]}, "own_bonds_Å": {"Al1–C6": 2.5, "C2–C6": 1.5, "Al1–N7": 1.97, "C6–N7": 1.31, "N7–C8": 1.48, "C8–C10": 1.53, "C8–C14": 1.53, "Al1–N18": 2.16, "C6–N18": 1.41, "N18–C19": 1.51, "C19–C21": 1.52, "C19–C25": 1.53, "Al1–Cl29": 2.15, "Al1–Cl30": 2.65}, "bader_charge_e": -0.47, "bader_charges_e": {"Al1": 2.17, "C2": 0.0, "C6": 0.94, "N7": -1.35, "C8": 0.34, "C10": 0.02, "C14": 0.03, "N18": -1.43, "C19": 0.3, "C21": -0.0, "C25": 0.01, "Cl29": -0.82, "Cl30": -0.85}, "work_function_eV": {"clean": 4.58, "with_it": 4.06}, "d_band_centre_of_the_bonded_atoms_when_clean_eV": -3.3, "largest_move_of_a_slab_atom_Å": 0.13, "wavenumbers_cm-1": "31 43 49 68 70 83 95 101 118 120 128 136 143 153 175 207 209 218 228 250 259 275 291 302 337 357 385 401 443 455 475 488 546 602 680 784 807 864 892 905 910 932 935 977 1000 1031 1093 1110 1120 1130 1156 1164 1228 1285 1309 1318 1336 1343 1349 1354 1368 1373 1406 1417 1418 1430 1435 1437 1449 1451 1453 1459 1575 2869 2876 2919 2927 2936 2946 2953 2988 3003 3012 3016 3017 3022 3023 3029 3037 3068", "poses_and_their_eV_above_it_on_the_structures_mesh": [["Al to 1 Al and 1 Cu; N to 1 Al; Cl to 1 Al", 0.0], ["Al to 1 Al and 1 Cu; N to 1 Al; Cl to 1 Al", 0.15], ["Al to 2 Al and 1 Cu; N to 1 Al; Cl to 1 Al", 0.22]], "structure_Å": "Al1 0.00 0.00 2.02; C2 2.63 -2.88 2.87; H3 2.18 -3.87 2.76; H4 3.10 -2.80 3.85; H5 3.43 -2.79 2.10; C6 1.61 -1.81 2.63; N7 1.72 -0.52 2.82; C8 2.80 0.28 3.42; H9 2.92 1.14 2.73; C10 4.18 -0.36 3.59; H11 4.20 -1.09 4.41; H12 4.89 0.43 3.83; H13 4.54 -0.85 2.67; C14 2.28 0.81 4.76; H15 3.01 1.52 5.18; H16 1.32 1.32 4.65; H17 2.16 -0.02 5.47; N18 0.36 -2.13 2.06; C19 -0.36 -3.24 2.80; H20 0.12 -4.20 2.52; C21 -1.81 -3.29 2.37; H22 -1.91 -3.47 1.29; H23 -2.34 -2.36 2.62; H24 -2.32 -4.13 2.88; C25 -0.27 -3.05 4.32; H26 -0.72 -2.10 4.62; H27 -0.82 -3.87 4.81; H28 0.76 -3.08 4.70; Cl29 -1.62 0.27 3.41; Cl30 0.66 2.56 2.20; Cu(s) -0.21 0.19 -0.37; Al(s) 0.25 -2.19 0.03; Al(s) -0.13 2.69 0.07"}, "run_times": ["a search for a fragment's poses with the learned potential PET-MAD (126 atoms): 1,332 s on 16 vCPUs (AMD EPYC).", "relaxations with a learned potential, and not DFT (126 atoms): 15 s on one shared H100.", "rev-vdW-DF2 relaxation of a slab, 5 runs (96 to 126 atoms): 142 to 1,570 s each on 16 vCPUs (AMD EPYC, Intel Xeon).", "rev-vdW-DF2 single point on a slab, with a search for lower electronic states, 3 runs (96 to 126 atoms): 40 to 200 s each on 16 vCPUs (AMD EPYC, Intel Xeon).", "r²SCAN+rVV10 single point on a slab, with a search for lower electronic states, 2 runs (96 to 126 atoms): 136 to 278 s each on 16 vCPUs (Intel Xeon).", "optB88-vdW single point on a slab, with a search for lower electronic states, 2 runs (96 to 126 atoms): 31 to 48 s each on 16 vCPUs (AMD EPYC).", "RPBE single point on a slab, with a search for lower electronic states, 2 runs (96 to 126 atoms): 27 to 70 s each on 16 vCPUs (AMD EPYC, Intel Xeon).", "rev-vdW-DF2 force constants of an adsorbate by finite differences in the DFT code, 5 runs (126 atoms): 727 to 1,971 s each on 16 vCPUs (AMD EPYC, Intel Xeon)."]}